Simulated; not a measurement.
{"series": "Wet etching of Si(OSiH₃)(CH₃)₂–OSiH₃, with 3 further water molecules", "what_changes": "the etchant", "about": "These values are gathered from the members' own records, and the series may have further members that aren't given here. A pair of members is compared in the methods that have both. The methods disagree on it if two put it in opposite orders, each by more than any stated margin, and it's otherwise too close to tell if one is within that margin. Signs are counted likewise. A percentage is null where the mean size is within the margin. Agreement between methods doesn't show that they're right.", "quantities": [{"quantity": "the free-energy barrier at 25 °C, in kJ/mol, as the largest rise from the separate reactants, their complex or an intermediate", "methods_and_checks": ["Each cluster is a free molecule, whose name gives the bond that breaks after a dash, or as atoms 1 and 2 of its SMILES, and one step's rate isn't a film's etch rate. The functionals' values are def2-TZVPD single points by PySCF 2.15.1, in SMD water unless another continuum is named, on B3LYP-D4's structures, which a learned potential proposed, and with B3LYP-D4's vibrations. Any CCSD(T) is Psi4 1.11's DLPNO, with MP2's correction to the basis limit and ωB97M-V's solvation. The separate reactants are the cluster alone, and the etchant with its waters, each at 1 mol/L but for water, which is pure. Every method's barrier is along the path whose top is the lowest found by ωB97M-V, though it may start from a minimum beside that path, and every method's highest free energy is on that same path, which needn't be the lowest by the other methods. These calculations missed their check against measurements. ωB97M-V's barriers are 13 kJ/mol (17%) off on average for molecules in water, and order 49 of 53 clearly different pairs rightly, but its differences are about as far off as the measured ones are large. Against films' etch rates it's 27 kJ/mol (30%) off for Si, Ge and their compounds, and 44 (54%) too low for metals' oxides. It orders only 24 of 35 clear pairs of films rightly, and wrongly makes nitride faster than silica in dilute HF, and Ge slower than Si in H₂O₂.", {"for": ["OH⁻", "H₃O⁺ (hydrolysis)", "water, helped by H₃PO₄", "water, helped by NH₃", "OH⁻ with N(CH₃)₄⁺"], "about": "Water's own path also runs in such a bath, so a barrier above water's doesn't mean that this etchant slows the step."}, {"for": ["H₃O⁺ (hydrolysis)"], "about": "H₃O⁺ has to stay beside the bond, and one of its own few waters attacks, so its barrier is probably higher than in a bath. "}, {"for": ["two HF", "HF with H₃O⁺", "F⁻ with NH₄⁺", "HF₂⁻ with NH₄⁺", "HF with HCl", "HF with H₃PO₄", "H₃PO₄ with H₃O⁺", "OH⁻ with N(CH₃)₄⁺"], "about": "The etchant's parts start together, and the cost of bringing them together from a dilute bath is left out."}], "members": [{"member": "water", "note": "Associative.", "ωB97M-V": 129.4, "PBE0-D3(BJ)": 127.3, "r²SCAN-D4": 122.2, "LC-ωPBE-D3(BJ)": 131.1, "ωB97M-V in C-PCM": 138.1}, {"member": "OH⁻", "note": "Associative.", "ωB97M-V": 63.1, "PBE0-D3(BJ)": 70.9, "r²SCAN-D4": 62.5, "LC-ωPBE-D3(BJ)": 72.9, "ωB97M-V in C-PCM": 60.7}, {"member": "H₃O⁺ (hydrolysis)", "note": "Associative.", "PBE0-D3(BJ)": 90.5, "r²SCAN-D4": 90.4, "LC-ωPBE-D3(BJ)": 88.2, "ωB97M-V in C-PCM": 90.3}, {"member": "HF", "note": "Associative.", "ωB97M-V": 89.6, "PBE0-D3(BJ)": 90.3, "r²SCAN-D4": 82.1, "LC-ωPBE-D3(BJ)": 90.5, "ωB97M-V in C-PCM": 101.1}, {"member": "F⁻", "note": "Associative.", "ωB97M-V": 82.4, "PBE0-D3(BJ)": 88.5, "r²SCAN-D4": 78.7, "LC-ωPBE-D3(BJ)": 93.9, "ωB97M-V in C-PCM": 81.2}, {"member": "HF₂⁻", "note": "Associative.", "ωB97M-V": 89.3, "PBE0-D3(BJ)": 93.3, "r²SCAN-D4": 81.9, "LC-ωPBE-D3(BJ)": 97.8, "ωB97M-V in C-PCM": 90.1}, {"member": "two HF", "note": "Direct. Its zero leaves out the coming together of HF and HF from a dilute bath, whose free energy is +4 kJ/mol by ωB97M-V at 1 mol/L, from three waters round each.", "ωB97M-V": 77.3, "PBE0-D3(BJ)": 82.9, "r²SCAN-D4": 70.9, "LC-ωPBE-D3(BJ)": 80.9, "ωB97M-V in C-PCM": 88.9}, {"member": "H₂F₃⁻", "note": "Associative. Its record lists a doubt.", "ωB97M-V": 67.8, "PBE0-D3(BJ)": 82.9, "r²SCAN-D4": 72.4, "LC-ωPBE-D3(BJ)": 78.2, "ωB97M-V in C-PCM": 84.6}, {"member": "HF with H₃O⁺", "note": "Direct. Its zero leaves out the coming together of HF and H₃O⁺ from a dilute bath, whose free energy is +21 kJ/mol by ωB97M-V at 1 mol/L, from three waters round each.", "ωB97M-V": 77.9, "PBE0-D3(BJ)": 84.6, "r²SCAN-D4": 77.9, "LC-ωPBE-D3(BJ)": 82.1, "ωB97M-V in C-PCM": 87.6}, {"member": "F⁻ with NH₄⁺", "note": "Associative. Its zero leaves out the coming together of F⁻ and NH₄⁺ from a dilute bath, whose free energy is −6 kJ/mol by ωB97M-V at 1 mol/L, from three waters round each.", "ωB97M-V": 89.9, "PBE0-D3(BJ)": 90.2, "r²SCAN-D4": 86.2, "LC-ωPBE-D3(BJ)": 97.9, "ωB97M-V in C-PCM": 84.7}, {"member": "HF₂⁻ with NH₄⁺", "note": "Associative. Its zero leaves out the coming together of HF₂⁻ and NH₄⁺ from a dilute bath, whose free energy is +11 kJ/mol by ωB97M-V at 1 mol/L, from three waters round each.", "ωB97M-V": 77.6, "PBE0-D3(BJ)": 80.8, "r²SCAN-D4": 72.5, "LC-ωPBE-D3(BJ)": 82.9, "ωB97M-V in C-PCM": 87.2}, {"member": "HF with HCl", "note": "Associative. Its zero leaves out the coming together of Cl⁻, H₃O⁺ and HF from a dilute bath, whose free energy is +45 kJ/mol by ωB97M-V at 1 mol/L, from three waters round each.", "ωB97M-V": 76.5, "PBE0-D3(BJ)": 83.5, "r²SCAN-D4": 77.7, "LC-ωPBE-D3(BJ)": 80.9, "ωB97M-V in C-PCM": 81.8}, {"member": "HF with H₃PO₄", "note": "Associative. Its zero leaves out the coming together of HF and H₃PO₄ from a dilute bath, whose free energy is +3 kJ/mol by ωB97M-V at 1 mol/L, from three waters round each.", "ωB97M-V": 83.8, "PBE0-D3(BJ)": 88.3, "r²SCAN-D4": 82.4, "LC-ωPBE-D3(BJ)": 83.6, "ωB97M-V in C-PCM": 93.8}, {"member": "H₃PO₄", "note": "Direct.", "ωB97M-V": 94.0, "PBE0-D3(BJ)": 94.3, "r²SCAN-D4": 91.7, "LC-ωPBE-D3(BJ)": 91.7, "ωB97M-V in C-PCM": 99.8}, {"member": "H₂PO₄⁻", "note": "Associative.", "ωB97M-V": 86.7, "PBE0-D3(BJ)": 83.7, "r²SCAN-D4": 79.8, "LC-ωPBE-D3(BJ)": 85.1, "ωB97M-V in C-PCM": 77.9}, {"member": "H₃PO₄ with H₃O⁺", "note": "Associative. Its zero leaves out the coming together of H₃PO₄ and H₃O⁺ from a dilute bath, whose free energy is +10 kJ/mol by ωB97M-V at 1 mol/L, from three waters round each.", "ωB97M-V": 86.6, "PBE0-D3(BJ)": 89.2, "r²SCAN-D4": 90.7, "LC-ωPBE-D3(BJ)": 87.9, "ωB97M-V in C-PCM": 101.1}, {"member": "water, helped by H₃PO₄", "note": "Direct.", "ωB97M-V": 102.8, "PBE0-D3(BJ)": 102.5, "r²SCAN-D4": 99.9, "LC-ωPBE-D3(BJ)": 97.9, "ωB97M-V in C-PCM": 112.9}, {"member": "water, helped by NH₃", "note": "Associative.", "ωB97M-V": 87.5, "PBE0-D3(BJ)": 86.8, "r²SCAN-D4": 81.1, "LC-ωPBE-D3(BJ)": 89.1, "ωB97M-V in C-PCM": 92.4}, {"member": "OH⁻ with N(CH₃)₄⁺", "note": "Associative. Its zero leaves out the coming together of C₄H₁₂N⁺ and OH⁻ from a dilute bath, whose free energy is +6 kJ/mol by ωB97M-V at 1 mol/L, from three waters round each.", "ωB97M-V": 57.3, "PBE0-D3(BJ)": 64.2, "r²SCAN-D4": 60.2, "LC-ωPBE-D3(BJ)": 63.6, "ωB97M-V in C-PCM": 53.2}]}, {"quantity": "the path's highest free energy above the separate reactants at 25 °C, in kJ/mol", "methods_and_checks": ["Each cluster is a free molecule, whose name gives the bond that breaks after a dash, or as atoms 1 and 2 of its SMILES, and one step's rate isn't a film's etch rate. The functionals' values are def2-TZVPD single points by PySCF 2.15.1, in SMD water unless another continuum is named, on B3LYP-D4's structures, which a learned potential proposed, and with B3LYP-D4's vibrations. Any CCSD(T) is Psi4 1.11's DLPNO, with MP2's correction to the basis limit and ωB97M-V's solvation. The separate reactants are the cluster alone, and the etchant with its waters, each at 1 mol/L but for water, which is pure. Every method's barrier is along the path whose top is the lowest found by ωB97M-V, though it may start from a minimum beside that path, and every method's highest free energy is on that same path, which needn't be the lowest by the other methods. These calculations missed their check against measurements. ωB97M-V's barriers are 13 kJ/mol (17%) off on average for molecules in water, and order 49 of 53 clearly different pairs rightly, but its differences are about as far off as the measured ones are large. Against films' etch rates it's 27 kJ/mol (30%) off for Si, Ge and their compounds, and 44 (54%) too low for metals' oxides. It orders only 24 of 35 clear pairs of films rightly, and wrongly makes nitride faster than silica in dilute HF, and Ge slower than Si in H₂O₂.", {"for": ["OH⁻", "H₃O⁺ (hydrolysis)", "water, helped by H₃PO₄", "water, helped by NH₃", "OH⁻ with N(CH₃)₄⁺"], "about": "Water's own path also runs in such a bath, so a barrier above water's doesn't mean that this etchant slows the step."}, {"for": ["H₃O⁺ (hydrolysis)"], "about": "H₃O⁺ has to stay beside the bond, and one of its own few waters attacks, so its barrier is probably higher than in a bath. "}, {"for": ["two HF", "HF with H₃O⁺", "F⁻ with NH₄⁺", "HF₂⁻ with NH₄⁺", "HF with HCl", "HF with H₃PO₄", "H₃PO₄ with H₃O⁺", "OH⁻ with N(CH₃)₄⁺"], "about": "The etchant's parts start together, and the cost of bringing them together from a dilute bath is left out."}], "members": [{"member": "water", "ωB97M-V": 129.4, "PBE0-D3(BJ)": 127.3, "r²SCAN-D4": 122.2, "LC-ωPBE-D3(BJ)": 131.1, "ωB97M-V in C-PCM": 138.1}, {"member": "OH⁻", "ωB97M-V": 63.1, "PBE0-D3(BJ)": 70.9, "r²SCAN-D4": 62.5, "LC-ωPBE-D3(BJ)": 72.9, "ωB97M-V in C-PCM": 60.7}, {"member": "H₃O⁺ (hydrolysis)", "PBE0-D3(BJ)": 90.5, "r²SCAN-D4": 90.4, "LC-ωPBE-D3(BJ)": 88.2, "ωB97M-V in C-PCM": 90.3}, {"member": "HF", "ωB97M-V": 89.6, "PBE0-D3(BJ)": 90.3, "r²SCAN-D4": 82.1, "LC-ωPBE-D3(BJ)": 90.5, "ωB97M-V in C-PCM": 101.1}, {"member": "F⁻", "ωB97M-V": 82.4, "PBE0-D3(BJ)": 88.5, "r²SCAN-D4": 78.7, "LC-ωPBE-D3(BJ)": 93.9, "ωB97M-V in C-PCM": 81.2}, {"member": "HF₂⁻", "ωB97M-V": 89.3, "PBE0-D3(BJ)": 93.3, "r²SCAN-D4": 81.9, "LC-ωPBE-D3(BJ)": 97.8, "ωB97M-V in C-PCM": 90.1}, {"member": "two HF", "ωB97M-V": 77.3, "PBE0-D3(BJ)": 82.9, "r²SCAN-D4": 70.9, "LC-ωPBE-D3(BJ)": 80.9, "ωB97M-V in C-PCM": 88.9}, {"member": "H₂F₃⁻", "ωB97M-V": 67.8, "PBE0-D3(BJ)": 82.9, "r²SCAN-D4": 72.4, "LC-ωPBE-D3(BJ)": 78.2, "ωB97M-V in C-PCM": 84.6}, {"member": "HF with H₃O⁺", "ωB97M-V": 77.9, "PBE0-D3(BJ)": 84.6, "r²SCAN-D4": 77.9, "LC-ωPBE-D3(BJ)": 82.1, "ωB97M-V in C-PCM": 87.6}, {"member": "F⁻ with NH₄⁺", "ωB97M-V": 89.9, "PBE0-D3(BJ)": 90.2, "r²SCAN-D4": 86.2, "LC-ωPBE-D3(BJ)": 97.9, "ωB97M-V in C-PCM": 84.7}, {"member": "HF₂⁻ with NH₄⁺", "ωB97M-V": 77.6, "PBE0-D3(BJ)": 80.8, "r²SCAN-D4": 72.5, "LC-ωPBE-D3(BJ)": 82.9, "ωB97M-V in C-PCM": 87.2}, {"member": "HF with HCl", "ωB97M-V": 76.5, "PBE0-D3(BJ)": 83.5, "r²SCAN-D4": 77.7, "LC-ωPBE-D3(BJ)": 80.9, "ωB97M-V in C-PCM": 81.8}, {"member": "HF with H₃PO₄", "ωB97M-V": 83.8, "PBE0-D3(BJ)": 88.3, "r²SCAN-D4": 82.4, "LC-ωPBE-D3(BJ)": 83.6, "ωB97M-V in C-PCM": 93.8}, {"member": "H₃PO₄", "ωB97M-V": 94.0, "PBE0-D3(BJ)": 94.3, "r²SCAN-D4": 91.7, "LC-ωPBE-D3(BJ)": 91.7, "ωB97M-V in C-PCM": 99.8}, {"member": "H₂PO₄⁻", "ωB97M-V": 86.7, "PBE0-D3(BJ)": 83.7, "r²SCAN-D4": 79.8, "LC-ωPBE-D3(BJ)": 85.1, "ωB97M-V in C-PCM": 77.9}, {"member": "H₃PO₄ with H₃O⁺", "ωB97M-V": 86.6, "PBE0-D3(BJ)": 89.2, "r²SCAN-D4": 90.7, "LC-ωPBE-D3(BJ)": 87.9, "ωB97M-V in C-PCM": 101.1}, {"member": "water, helped by H₃PO₄", "ωB97M-V": 102.8, "PBE0-D3(BJ)": 102.5, "r²SCAN-D4": 99.9, "LC-ωPBE-D3(BJ)": 97.9, "ωB97M-V in C-PCM": 112.9}, {"member": "water, helped by NH₃", "ωB97M-V": 87.5, "PBE0-D3(BJ)": 86.8, "r²SCAN-D4": 81.1, "LC-ωPBE-D3(BJ)": 89.1, "ωB97M-V in C-PCM": 92.4}, {"member": "OH⁻ with N(CH₃)₄⁺", "ωB97M-V": 57.3, "PBE0-D3(BJ)": 64.2, "r²SCAN-D4": 60.2, "LC-ωPBE-D3(BJ)": 63.6, "ωB97M-V in C-PCM": 53.2}]}, {"quantity": "the free energy of the whole reaction with the neutral reagent, between separate molecules with no explicit water at 25 °C, in kJ/mol", "methods_and_checks": ["Each cluster is a free molecule, whose name gives the bond that breaks after a dash, or as atoms 1 and 2 of its SMILES, and one step's rate isn't a film's etch rate. The functionals' values are def2-TZVPD single points by PySCF 2.15.1, in SMD water unless another continuum is named, on B3LYP-D4's structures, which a learned potential proposed, and with B3LYP-D4's vibrations. Any CCSD(T) is Psi4 1.11's DLPNO, with MP2's correction to the basis limit and ωB97M-V's solvation. The separate reactants are the cluster alone, and the etchant with its waters, each at 1 mol/L but for water, which is pure.", "Against eight measured equilibria, ωB97M-V's net reactions are 28 kJ/mol (109%) too favourable for the four in which HF replaces a borate's OH, and 6 (47%) off on average for the rest.", {"for": ["HF"], "about": "Against the NBS tables (Wagman et al., J. Phys. Chem. Ref. Data 11, Suppl. 2, 1982), ωB97M-V in SMD hydrates a lone HF 14 kJ/mol (43%) too weakly, and a water 4 kJ/mol (16%) too strongly, which by itself makes the side with HF too high."}], "members": [{"member": "water", "ωB97M-V": 7.5, "PBE0-D3(BJ)": 8.8, "r²SCAN-D4": 7.0, "LC-ωPBE-D3(BJ)": 10.7, "CCSD(T)": 9.5, "ωB97M-V in C-PCM": 7.9}, {"member": "HF", "ωB97M-V": -33.5, "PBE0-D3(BJ)": -30.7, "r²SCAN-D4": -35.9, "LC-ωPBE-D3(BJ)": -29.4, "CCSD(T)": -31.5, "ωB97M-V in C-PCM": -30.3}, {"member": "H₃PO₄", "ωB97M-V": 5.0, "PBE0-D3(BJ)": 5.4, "r²SCAN-D4": 7.0, "LC-ωPBE-D3(BJ)": 3.5, "CCSD(T)": 6.4, "ωB97M-V in C-PCM": 9.3}], "agreement": {"margin": 4.0, "all methods": {"on_each_member's_sign": {"agree": 2, "disagree": 0, "too_close_to_tell": 1}, "on_each_pair's_order": {"agree": 2, "disagree": 0, "too_close_to_tell": 1}}, "PBE0-D3(BJ) against ωB97M-V": {"on_each_member's_sign": {"agree": 3, "disagree": 0}, "on_each_pair's_order": {"agree": 2, "disagree": 0, "too_close_to_tell": 1}, "mean_difference": 1.5, "mean_absolute_difference_as_percent_of_the_mean_size": 9.8, "mean_absolute_difference_in_changes_between_members_as_percent_of_their_mean_size": 5.9}, "r²SCAN-D4 against ωB97M-V": {"on_each_member's_sign": {"agree": 3, "disagree": 0}, "on_each_pair's_order": {"agree": 2, "disagree": 0, "too_close_to_tell": 1}, "mean_difference": -0.3, "mean_absolute_difference_as_percent_of_the_mean_size": 10.7, "mean_absolute_difference_in_changes_between_members_as_percent_of_their_mean_size": 10.7}, "LC-ωPBE-D3(BJ) against ωB97M-V": {"on_each_member's_sign": {"agree": 2, "disagree": 0, "too_close_to_tell": 1}, "on_each_pair's_order": {"agree": 2, "disagree": 0, "too_close_to_tell": 1}, "mean_difference": 1.93, "mean_absolute_difference_as_percent_of_the_mean_size": 19.1, "mean_absolute_difference_in_changes_between_members_as_percent_of_their_mean_size": 13.7}, "CCSD(T) against ωB97M-V": {"on_each_member's_sign": {"agree": 3, "disagree": 0}, "on_each_pair's_order": {"agree": 2, "disagree": 0, "too_close_to_tell": 1}, "mean_difference": 1.8, "mean_absolute_difference_as_percent_of_the_mean_size": 11.7, "mean_absolute_difference_in_changes_between_members_as_percent_of_their_mean_size": 1.5}, "ωB97M-V in C-PCM against ωB97M-V": {"on_each_member's_sign": {"agree": 3, "disagree": 0}, "on_each_pair's_order": {"agree": 2, "disagree": 0, "too_close_to_tell": 1}, "mean_difference": 2.63, "mean_absolute_difference_as_percent_of_the_mean_size": 17.2, "mean_absolute_difference_in_changes_between_members_as_percent_of_their_mean_size": 9.5}}}]}